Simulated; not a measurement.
{"formula": "CaZr5N6", "space_group": "C2/m", "property": "electric field gradients and quadrupole couplings", "method": {"name": "r²SCAN", "program": "dft", "known_error": "In our tests on 74 crystals, 83 quadrupole couplings of various elements lay typically 10% from the measured ones, and within 25% four times in five, though small ones can be far off."}, "notes": ["The gradients are for atoms at rest. Vzz is the tensor's principal value of largest size. A coupling is the size of eQVzz/h, for the isotope's tabulated quadrupole moment Q (Stone, IAEA, INDC(NDS)-0833, 2021). A site's number counts its element's sites in the structure's order."], "caution": "Some of these results are doubtful; see the notes after them.", "structure": {"cell": {"a": 5.659, "b": 9.785, "c": 5.662, "beta": 109.54}, "sites": [["Ca", "2a", 0, 0, 0], ["Zr", "2d", 0, 0.5, 0.5], ["Zr", "4g", 0, 0.3344, 0], ["Zr", "4h", 0, 0.1638, 0.5], ["N", "4i", 0.2577, 0, 0.7471], ["N", "8j", 0.2423, 0.3288, 0.7409]], "relaxed_in": "r²SCAN", "starting_structure": "a calculated one from the Alexandria database"}, "values": {"sites": {"Ca": {"Vzz_1e21_V_per_m2": -0.31, "asymmetry": 0.46, "isotope": "43Ca", "quadrupole_coupling_size_MHz": 0.301, "highest_NQR_line_MHz": 0.063}, "Zr1": {"Vzz_1e21_V_per_m2": -4.89, "asymmetry": 0.2, "isotope": "91Zr", "quadrupole_coupling_size_MHz": 20.8, "highest_NQR_line_MHz": 6.19}, "Zr2": {"Vzz_1e21_V_per_m2": 1.07, "asymmetry": 0.51, "isotope": "91Zr", "quadrupole_coupling_size_MHz": 4.55, "highest_NQR_line_MHz": 1.31}, "Zr3": {"Vzz_1e21_V_per_m2": 3.09, "asymmetry": 0.12, "isotope": "91Zr", "quadrupole_coupling_size_MHz": 13.2, "highest_NQR_line_MHz": 3.94}, "N1": {"Vzz_1e21_V_per_m2": -0.57, "asymmetry": 0.0, "Vzz_axis": "along its bonds to Ca and Zr", "isotope": "14N", "quadrupole_coupling_size_MHz": 0.279, "highest_NQR_line_MHz": 0.21}, "N2": {"Vzz_1e21_V_per_m2": -0.86, "asymmetry": 0.13, "Vzz_axis": "along its bonds to Ca and Zr", "isotope": "14N", "quadrupole_coupling_size_MHz": 0.427, "highest_NQR_line_MHz": 0.334}}}, "ground_state": {"method": "r²SCAN", "program": "dft", "energy_above_hull_meV_per_atom": 14, "magnetic_order": "none"}, "notes_on_the_results": {"notes": ["By Löwdin's projections, N1's p orbital along the axis of Vzz holds 1.43 electrons, and the two across it 1.42 each on average; N2's p orbital along the axis of Vzz holds 1.44 electrons, and the two across it 1.42 each on average. These counts move charge from anions to cations, so they compare only between sites with like neighbours, and to about 0.03 electron. In our tests an imbalance of under 0.2 electron followed the gradient poorly.", "At Ca, Zr1, Zr2 and Zr3, a coarser mesh of k-points may change the gradient by up to a quarter, or by 0.04 × 10²¹ V/m² where it is small."]}, "run_times": {"this_property": ["r²SCAN single point with electric field gradients, 2 runs (12 atoms): 9 s (576 k-points) and 17 s (11×11×11 k-mesh) on 16 vCPUs (AMD EPYC).", "r²SCAN single point (12 atoms, 576 k-points): 12 s on 16 vCPUs (AMD EPYC).", "Together these used 10 vCPU-minutes."]}}